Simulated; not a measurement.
{"formula": "CdBiSb", "space_group": "P1", "property": "Mössbauer parameters", "of": {"nucleus": "121Sb"}, "method": {"name": "r²SCAN+rVV10", "program": "dft", "known_error": "In our tests its isomer shifts missed 16 measured ones by 0.5 mm/s on average, and its quadrupole couplings missed 83 measured ones of various elements, three of them Sb's, by 10% in the median."}, "notes": ["The parameters are for atoms at rest. Velocities are for the γ ray of 37.13 keV. The coupling is eQVzz, for the ground level's tabulated quadrupole moment Q of −543 mb (Stone, IAEA, INDC(NDS)-0833, 2021). A site's number counts its element's sites in the structure's order.", "The isomer shift is against InSb, from the density at the nucleus by a straight line that is fitted to the measured shifts of 16 sites. In our tests that line put InSb itself at +0.47 mm/s, and not at zero. How well it ranks similar crystals hasn't been tested.", "Spin–orbit coupling is left out, which can move the gradients at and beside Bi and Sb. In our tests it moved some heavy elements' by next to nothing, and Bi's in Bi₂Se₃ by over half."], "values": {"sites": {"Sb1": {"isomer_shift_mm_per_s": -1.93, "quadrupole_coupling_mm_per_s": -3.57, "Vzz_1e21_V_per_m2": 8.15, "asymmetry": 0.32, "Vzz_axis": "towards a neighbouring Sb"}, "Sb2": {"isomer_shift_mm_per_s": -1.88, "quadrupole_coupling_mm_per_s": -3.35, "Vzz_1e21_V_per_m2": 7.65, "asymmetry": 0.51, "Vzz_axis": "at 12° to its shortest bond (to Sb)"}}, "mean_isomer_shift_mm_per_s": -1.9}, "structure": {"cell": {"a": 4.249, "b": 6.438, "c": 6.906, "alpha": 103.76, "beta": 108.59, "gamma": 89.9}, "sites": [["Cd", "1a", 0, 0, 0], ["Cd", "1a", 0.0115, 0.4895, 0.0094], ["Bi", "1a", 0.3583, 0.1824, 0.6916], ["Bi", "1a", 0.3751, 0.6608, 0.6981], ["Sb", "1a", 0.6608, 0.0503, 0.3289], ["Sb", "1a", 0.6674, 0.6073, 0.3342]], "relaxed_in": "r²SCAN+rVV10", "starting_structure": "a calculated one from the Alexandria database"}, "ground_state": {"method": "r²SCAN+rVV10", "program": "dft", "energy_above_hull_meV_per_atom": 116, "magnetic_order": "none"}, "notes_on_the_results": {"notes": ["By Löwdin's projections, Sb1's valence shell holds 1.82 s and 3.53 p electrons, of which the p orbital along the axis of Vzz holds 1.04 electrons, and the two across it 1.25 each on average; Sb2's valence shell holds 1.82 s and 3.54 p electrons, of which the p orbital along the axis of Vzz holds 1.05 electrons, and the two across it 1.25 each on average. These counts move charge from anions to cations, so they compare only between sites with like neighbours, and to about 0.03 electron. In our tests such counts followed large changes of a gradient, but not always those of about 10%. In a few test crystals an s electron was worth about −19 mm/s of shift, and a p electron +1."]}, "run_times": {"this_property": ["r²SCAN+rVV10 single point with electric field gradients, 2 runs (6 atoms): 39 s (1,170 k-points) and 61 s (2,464 k-points) on 16 vCPUs (AMD EPYC).", "r²SCAN+rVV10 single point (6 atoms, 560 k-points): 34 s on 16 vCPUs (AMD EPYC).", "Together these used 36 vCPU-minutes."]}}